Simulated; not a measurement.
{"formula": "MgTi5Ir6", "space_group": "Immm", "property": "relaxed structure and formation energy", "method": {"name": "r²SCAN", "program": "dft", "known_error": "On alloys and other crystals with few anions or none in our tests, it missed measured formation enthalpies by 0.05 eV per atom and volumes by 1.5% on average. Its competing phases and elements may have used any of our builds. Put on one zero, their energies agreed within 0.13 meV per atom in nine of ten, but about one magnetic run in fifty ended in another state."}, "notes": ["A learned potential took the relaxation's first steps, and DFT finished it. No distortion of lower symmetry was looked for, except any that an order of spins or orbitals brings, so the crystal may be unstable against one.", "The values with spin–orbit coupling rest on a further run, with no atom moved. All the others leave it out.", "The hull is built from a list of measured and predicted phases of these elements, in the same method. Most of those were relaxed by a learned potential and then loosely by DFT, which in a few left the potential's cell as it was.", "In our tests the cohesive energies of 22 transition metals missed by 0.4 eV per atom on average, and a compound carries its elements' errors in proportion.", "The states at the Fermi level are averaged over about 0.1 eV.", "A label such as Ti1 counts that element's sites, in the structure's order.", "The formation energy is relative to hcp Mg, ω-Ti (lower in r²SCAN than its usual form) and fcc Ir.", "Our list of phases has no other structure of this formula, so none was compared."], "values": {"formation_energy_eV_per_atom": -0.894, "energy_above_hull_meV_per_atom": 31, "cohesive_energy_eV_per_atom": 6.55, "band_gap_eV": 0.0, "states_at_fermi_level_per_eV_per_atom": 0.75, "unenhanced_sommerfeld_coefficient_mJ_per_K2_per_mol_of_atoms": 1.76, "density_g_per_cm3": 13.17, "volume_Å3_per_atom": 14.89, "magnetic_order": "none", "formation_energy_with_spin_orbit_eV_per_atom": -0.884, "band_gap_with_spin_orbit_eV": 0.0, "states_at_fermi_level_with_spin_orbit_per_eV_per_atom": 0.76, "dimensions_of_bonding": 3, "is_polar": false, "nearest_neighbours_Å": {"Ti–Ir": 2.63, "Mg–Ir": 2.76}, "neighbours": {"Mg": "8 Ir (4 at 2.76 and 4 at 2.77 Å) and 4 Ti at 2.88 Å [cuboctahedron]", "Ti1": "8 Ir (4 at 2.63 and 4 at 2.67 Å) and 4 Ti at 3.01 Å", "Ti2": "8 Ir (6 at 2.66 and 2 at 2.68 Å) and 6 Ti (2 at 2.97, 2 at 3.01 and 2 at 3.42 Å)", "Ti3": "8 Ir (2 at 2.69, 2 at 2.71 and 4 at 2.75 Å), 2 Mg at 2.88 Å and 4 Ti (2 at 2.97 and 2 at 3.42 Å)", "Ir1": "6 Ti (2 at 2.63, 2 at 2.68 and 2 at 2.69 Å), 2 Mg at 2.77 Å and 4 Ir at 2.98 Å", "Ir2": "7 Ti at 2.66 to 2.75 Å, 1 Mg at 2.76 Å and 4 Ir (2 at 2.91 and 2 at 2.98 Å)"}, "lowest_mixture_of_other_formulas": [{"formula": "TiIr", "space_group": "Cmmm", "share_of_atoms": 0.667, "formation_energy_eV_per_atom": -0.957, "structure_is_from": "OQMD"}, {"formula": "MgTiIr2", "space_group": "Fm-3m", "share_of_atoms": 0.333, "formation_energy_eV_per_atom": -0.861, "structure_is_from": "the Materials Project"}], "energy_above_that_mixture_meV_per_atom": 31}, "structure": {"cell": {"a": 4.189, "b": 6.823, "c": 12.502}, "sites": [["Mg", "2a", 0, 0, 0], ["Ti", "2d", 0.5, 0, 0.5], ["Ti", "4i", 0, 0, 0.3273], ["Ti", "4j", 0.5, 0, 0.1585], ["Ir", "4h", 0, 0.2339, 0.5], ["Ir", "8l", 0, 0.26, 0.1691]], "relaxed_in": "r²SCAN", "before_relaxation": {"source": "a calculated one from the Alexandria database", "space_group": "Immm", "cell": {"a": 4.232, "b": 6.77, "c": 12.613}, "sites": [["Mg", "2a", 0, 0, 0], ["Ti", "2d", 0.5, 0, 0.5], ["Ti", "4i", 0, 0, 0.3388], ["Ti", "4j", 0.5, 0, 0.1688], ["Ir", "4h", 0, 0.2538, 0.5], ["Ir", "8l", 0, 0.2466, 0.1687]]}}, "notes_on_the_results": {"notes": ["Without a learned potential's first steps, DFT ends in a similar structure, which isn't clearly lower.", "No lower state came from starting with parallel or opposed spins."]}, "run_times": {"relaxation_and_ground_state": ["The learned potential PET-MAD, first guess at the structure, which DFT may not use (12 atoms): 24 s on 4 vCPUs (Intel Xeon).", "r²SCAN single point, 20 runs (12 atoms): from 18 s (288 k-points, light settings) to 55 s (192 k-points, spin-polarised, light settings) on 4 vCPUs (Intel Xeon), summing to 13 min.", "r²SCAN single point, 4 runs (24 atoms, spin-polarised, light settings): from 17 s (120 k-points) to 59 s (144 k-points) on 16 vCPUs, summing to 2.2 min.", "r²SCAN relaxation, 6 runs (12 atoms): from 8 s (243 k-points, 6 steps) to 24 s (243 k-points, 7 steps) on 16 vCPUs, summing to 1.7 min.", "r²SCAN single point with band energies (12 atoms, 240 k-points, bands at 192 k-points): 14 s on 16 vCPUs (AMD EPYC).", "r²SCAN single point with density of states (12 atoms, 135 k-points, 1,080-point k-mesh for the density of states): 11 s on 16 vCPUs (AMD EPYC).", "r²SCAN+SOC single point with density of states (12 atoms, 135 k-points, 1,080-point k-mesh for the density of states): 25 s on 16 vCPUs (AMD EPYC).", "Together these used 2.1 vCPU-hours."]}}